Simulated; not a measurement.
{"series": "Knocking O, kicked with any ligands of its own, off a rearranged form of amorphous HfO₂ with F, along the normal, after a modification (added HF)", "what_changes": "the coverage, and with it the site", "about": "These values are gathered from the members' own records, and the series may have further members that aren't given here. A pair of members is compared in the methods that have both. The methods disagree on it if two put it in opposite orders, each by more than any stated margin, and it's otherwise too close to tell if one is within that margin. Signs are counted likewise. A percentage is null where the mean size is within the margin. Agreement between methods doesn't show that they're right.", "quantities": [{"quantity": "the least kick that takes it off, in eV", "methods_and_checks": ["Molecular dynamics in r²SCAN in VASP, on few k-points, with each threshold found to within 3%. Where surfaces are compared, each has one site, chosen for its few bonds to the host, and beside a foreign atom if any is. It needn't be the easiest site. A group's atoms all get the same velocity, and the threshold for a recoil of just one of them could be quite different. A sample was searched again in other functionals. Three thresholds in r²SCAN were checked against electron-beam damage. A threshold's largest part is the energy to free an atom, which was checked by 24 elements' cohesive energies, without zero-point or spin–orbit terms. In r²SCAN those are a mean of 0.36 eV (6%) off, and the differences between elements 0.51 eV (25%), of which 94% have the right sign. The three thresholds meet the marks that were set beforehand, and those differences miss theirs, of 20%. Neither check has a surface of this sort, so it's unchecked."], "members": [{"member": "none: O from atom 88, with 2 bonds to Hf", "r²SCAN": 12.6}, {"member": "1 in the cell, or 0.8 per nm²: OH from atom 88, with 2 bonds to Hf", "r²SCAN": 10.7}, {"member": "2 in the cell, or 1.7 per nm²: H₂O from atom 74, with 1 bond to Hf", "note": "Its own record lists doubts.", "r²SCAN": 1.64}]}, {"quantity": "the frozen removal energy, in eV", "methods_and_checks": ["In VASP, on few k-points. The energy to take the kicked atoms far away with every atom frozen, theirs and the slab's, as single points on the r²SCAN structure. The slab and the free atoms are each neutral, and each the lowest that a few starting spins led to. The other methods start from r²SCAN's electronic states, and only rVV10 has long-range dispersion. Nothing relaxes, so it's more than a desorption energy. It can't be measured."], "members": [{"member": "none: O from atom 88, with 2 bonds to Hf", "r²SCAN": 10.15, "r²SCAN+rVV10": 10.2, "PBEsol": 10.48, "RPBE": 9.55, "HSE06": 9.84}, {"member": "1 in the cell, or 0.8 per nm²: OH from atom 88, with 2 bonds to Hf", "r²SCAN": 6.55, "r²SCAN+rVV10": 6.67, "PBEsol": 6.77, "RPBE": 5.92, "HSE06": 6.4}, {"member": "2 in the cell, or 1.7 per nm²: H₂O from atom 74, with 1 bond to Hf", "note": "Its own record lists doubts.", "r²SCAN": 1.79, "r²SCAN+rVV10": 1.91, "PBEsol": 1.72, "RPBE": 1.12, "HSE06": 1.63}], "agreement": {"margin": 0.1, "all methods": {"on_each_member's_sign": {"agree": 3, "disagree": 0}, "on_each_pair's_order": {"agree": 3, "disagree": 0}}, "r²SCAN+rVV10 against r²SCAN": {"on_each_member's_sign": {"agree": 3, "disagree": 0}, "on_each_pair's_order": {"agree": 3, "disagree": 0}, "mean_difference": 0.0967, "mean_absolute_difference_as_percent_of_the_mean_size": 1.6, "mean_absolute_difference_in_changes_between_members_as_percent_of_their_mean_size": 0.8}, "PBEsol against r²SCAN": {"on_each_member's_sign": {"agree": 3, "disagree": 0}, "on_each_pair's_order": {"agree": 3, "disagree": 0}, "mean_difference": 0.16, "mean_absolute_difference_as_percent_of_the_mean_size": 3.4, "mean_absolute_difference_in_changes_between_members_as_percent_of_their_mean_size": 4.8}, "RPBE against r²SCAN": {"on_each_member's_sign": {"agree": 3, "disagree": 0}, "on_each_pair's_order": {"agree": 3, "disagree": 0}, "mean_difference": -0.633, "mean_absolute_difference_as_percent_of_the_mean_size": 10.3, "mean_absolute_difference_in_changes_between_members_as_percent_of_their_mean_size": 0.8}, "HSE06 against r²SCAN": {"on_each_member's_sign": {"agree": 3, "disagree": 0}, "on_each_pair's_order": {"agree": 3, "disagree": 0}, "mean_difference": -0.207, "mean_absolute_difference_as_percent_of_the_mean_size": 3.4, "mean_absolute_difference_in_changes_between_members_as_percent_of_their_mean_size": 1.9}}}]}